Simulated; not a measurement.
{"formula": "LaCu2GaGe", "space_group": "P4/nmm", "property": "relaxed structure and formation energy", "method": {"name": "r²SCAN", "program": "dft", "known_error": "On alloys and other crystals with few anions or none in our tests, it missed measured formation enthalpies by 0.05 eV per atom and volumes by 1.5% on average. Its competing phases and elements may have used any of our builds. Put on one zero, their energies agreed within 0.13 meV per atom in nine of ten, but about one magnetic run in fifty ended in another state."}, "notes": ["A learned potential took the relaxation's first steps, and DFT finished it. No distortion of lower symmetry was looked for, except any that an order of spins or orbitals brings, so the crystal may be unstable against one.", "The hull is built from a list of measured and predicted phases of these elements, in the same method. Most of those were relaxed by a learned potential and then loosely by DFT, which in a few left the potential's cell as it was.", "In our tests the cohesive energies of 22 transition metals missed by 0.4 eV per atom on average, and a compound carries its elements' errors in proportion.", "The states at the Fermi level are averaged over about 0.1 eV.", "A label such as Cu1 counts that element's sites, in the structure's order.", "The formation energy is relative to double hcp La, fcc Cu, α-Ga and diamond Ge.", "Our list of phases has no other structure of this formula, so none was compared."], "structure": {"origin_choice": 2, "cell": {"a": 4.223, "c": 10.141}, "sites": [["La", "2c", 0.25, 0.25, 0.2428], ["Cu", "2a", 0.75, 0.25, 0], ["Cu", "2c", 0.25, 0.25, 0.6306], ["Ga", "2b", 0.75, 0.25, 0.5], ["Ge", "2c", 0.25, 0.25, 0.871]], "relaxed_in": "r²SCAN", "before_relaxation": {"source": "a calculated one from the Open Quantum Materials Database", "space_group": "P4/nmm", "origin_choice": 2, "cell": {"a": 4.249, "c": 10.211}, "sites": [["La", "2c", 0.25, 0.25, 0.2429], ["Cu", "2a", 0.75, 0.25, 0], ["Cu", "2c", 0.25, 0.25, 0.631], ["Ga", "2b", 0.75, 0.25, 0.5], ["Ge", "2c", 0.25, 0.25, 0.8695]]}}, "values": {"formation_energy_eV_per_atom": -0.57, "energy_above_hull_meV_per_atom": 0, "cohesive_energy_eV_per_atom": 4.26, "band_gap_eV": 0.0, "states_at_fermi_level_per_eV_per_atom": 0.4, "unenhanced_sommerfeld_coefficient_mJ_per_K2_per_mol_of_atoms": 0.93, "density_g_per_cm3": 7.5, "volume_Å3_per_atom": 18.09, "magnetic_order": "none", "dimensions_of_bonding": 3, "is_polar": false, "nearest_neighbours_Å": {"Cu–Ge": 2.44, "Cu–Ga": 2.49, "La–Ge": 3.2}, "neighbours": {"La": "4 Ge at 3.20 Å, 8 Cu (4 at 3.24 and 4 at 3.25 Å) and 4 Ga at 3.36 Å [1 more Ge at 3.77 Å]", "Cu1": "4 Ge at 2.48 Å, 4 Cu at 2.99 Å and 4 La at 3.24 Å", "Cu2": "1 Ge at 2.44 Å, 4 Ga at 2.49 Å and 4 La at 3.25 Å", "Ga": "4 Cu at 2.49 Å, 4 Ga at 2.99 Å and 4 La at 3.36 Å [distorted cuboctahedron]", "Ge": "5 Cu (1 at 2.44 and 4 at 2.48 Å) and 4 La at 3.20 Å [1 more La at 3.77 Å]"}, "shortest_distances_of_other_pairs_Å": {"Ge–Ge": 3.97}, "lowest_mixture_of_other_formulas": [{"formula": "La3Cu4Ge4", "space_group": "Immm", "share_of_atoms": 0.43, "formation_energy_eV_per_atom": -0.681, "structure_is_from": "OQMD"}, {"formula": "LaCu9Ga4", "space_group": "I4/mcm", "share_of_atoms": 0.243, "formation_energy_eV_per_atom": -0.272, "structure_is_by_analogy": true}, {"formula": "LaCuGa3", "space_group": "I4mm", "share_of_atoms": 0.217, "formation_energy_eV_per_atom": -0.608}, {"formula": "LaCu2Ge2", "space_group": "I4/mmm", "share_of_atoms": 0.109, "formation_energy_eV_per_atom": -0.601, "structure_is_from": "the Materials Project"}], "energy_above_that_mixture_meV_per_atom": -13}, "notes_on_the_results": {"notes": ["The relaxed crystal is itself among the listed phases, one from OQMD.", "No lower state came from starting with parallel or opposed spins."]}, "run_times": {"relaxation_and_ground_state": ["The learned potential PET-MAD, first guess at the structure, which DFT may not use (10 atoms): 11 s on 4 vCPUs (AMD EPYC).", "r²SCAN single point, 8 runs (10 atoms): from 9 s (196 k-points, light settings) to 23 s (196 k-points, spin-polarised, light settings) on 4 vCPUs (AMD EPYC), summing to 1.9 min.", "r²SCAN single point, 4 runs (20 atoms, spin-polarised, light settings): from 12 s (98 k-points) to 20 s (108 k-points) on 16 vCPUs (AMD EPYC), summing to 64 s.", "r²SCAN relaxation (10 atoms, 256 k-points, 5 steps): 11 s on 16 vCPUs (AMD EPYC).", "r²SCAN single point with band energies (10 atoms, 256 k-points, bands at 126 k-points): 11 s on 16 vCPUs (AMD EPYC).", "Together these used 31 vCPU-minutes."]}}